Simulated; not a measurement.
{"formula": "Eu2(CN2)Br2", "space_group": "C2/m", "property": "Mössbauer parameters", "of": {"nucleus": "151Eu"}, "method": {"name": "r²SCAN", "program": "dft", "known_error": "In our tests its isomer shifts missed 26 measured ones by 1.3 mm/s on average, of a range of 14."}, "notes": ["The parameters are for atoms at rest. Velocities are for the γ ray of 21.54 keV. The coupling is eQVzz, for the ground level's tabulated quadrupole moment Q of +903 mb (Stone, IAEA, INDC(NDS)-0833, 2021).", "The isomer shift is against EuF₃, from the density at the nucleus by a straight line that is fitted to the measured shifts of 26 sites. It spreads the shifts of Eu(II) about half as widely again as they are measured. For Eu(III) it has held only in oxides and a fluoride. Beside Cl and Br, r²SCAN left that ion partly divalent, and its shift 4 mm/s too low. We haven't compared this nucleus's calculated couplings with measured ones.", "Spin–orbit coupling is left out, which can move the gradients at and beside Eu. In our tests it moved some heavy elements' by next to nothing, and Bi's in Bi₂Se₃ by over half.", "The gradients are those of the magnetic state, whose order, uneven filling of the orbitals or slight distortion can give a site a gradient or an asymmetry that the structure's symmetry forbids.", "The remaining notes are on the crystal's structure and ground state.", "r²SCAN can make the volume of a compound of divalent Eu 5% too small.", "r²SCAN puts europium's filled 4f states too high, so the real gap may be much wider than r²SCAN's.", "r²SCAN can choose the wrong magnetic order, or give one to a crystal that really has none."], "values": {"sites": {"Eu": {"isomer_shift_mm_per_s": -13.5, "quadrupole_coupling_mm_per_s": 6.63, "Vzz_1e21_V_per_m2": 5.28, "asymmetry": 0.72, "Vzz_axis": "at 55° to its shortest bond (to N)"}}}, "structure": {"cell": {"a": 9.911, "b": 4.274, "c": 7.445, "beta": 97.5}, "sites": [["Eu", "4i", 0.319, 0, 0.215], ["C", "2a", 0, 0, 0], ["N", "4i", 0.1146, 0, 0.9528], ["Br", "4i", 0.3718, 0, 0.6508]], "relaxed_in": "r²SCAN", "starting_structure": "a calculated one, made by putting other elements into a structure from the Materials Project or the Crystallography Open Database and relaxing it with the learned potential PET-OMat"}, "ground_state": {"method": "r²SCAN", "program": "dft", "energy_above_hull_meV_per_atom": 0, "magnetic_order": "ferromagnetic"}, "notes_on_the_results": {"notes": ["No hyperfine field is given, since in our tests at Eu and Gd its contact part was 3 to 8 times the whole measured field."]}, "run_times": {"this_property": ["r²SCAN single point with electric field gradients (7 atoms, 240 k-points, spin-polarised): 66 s on 4 vCPUs (Intel Xeon)."]}}